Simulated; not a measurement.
{"formula": "Pd5Sn", "space_group": "C2/m", "property": "Bader charges", "method": {"name": "r²SCAN, with Bader's analysis of the density", "program": "our DFT code", "known_error": "In our tests on over 100 crystals, our DFT code's and VASP's mean charges of an element differed by 0.01 e in the median, and by about 0.3 e at most, in perchlorates, where our DFT code's match a calculation with all the electrons."}, "notes": ["Sites are numbered by element in the order of the structure's list, and are given only where an element's atoms differ by 0.05 e or more.", "A Bader charge is not an oxidation state: in a salt it's usually smaller, and in an alloy it also counts how the atoms share the space.", "Our own script averages the atoms' charges, and gives any maximum of the density on a bond between two like atoms of a non-metal or metalloid to those atoms.", "Electrons between the atoms, as in an electride, count as an atom's unless the density has a maximum there.", "The values leave out spin–orbit coupling."], "values": {"mean_charges_e": {"Pd": -0.18, "Sn": 0.9}, "charges_of_unlike_sites_e": {"Pd1": -0.16, "Pd2": -0.15, "Pd3": -0.22}, "mean_basin_volumes_Å3": {"Pd": 15.7, "Sn": 15.2}}, "structure": {"cell": {"a": 8.672, "b": 4.039, "c": 5.582, "beta": 106.62}, "sites": [["Pd", "2a", 0, 0, 0], ["Pd", "4i", 0.3327, 0, 0.1653], ["Pd", "4i", 0.3343, 0, 0.668], ["Sn", "2c", 0, 0, 0.5]], "relaxed_in": "r²SCAN", "starting_structure": "a calculated one from the Alexandria database"}, "ground_state": {"method": "r²SCAN", "program": "our DFT code", "energy_above_hull_meV_per_atom": 0, "magnetic_order": "none"}, "run_times": {"this_property": ["Our DFT code, r²SCAN single point with Bader charges (6 atoms, 972 k-points): 36 s on 4 vCPUs (AMD EPYC)."]}}